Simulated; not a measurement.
{"formula": "CaPuO2(SeO3)2", "space_group": "P-1", "property": "magnetic ordering temperature, exchange couplings and magnons", "method": {"name": "r²SCAN+U (U = 1 eV on Pu) fit to collinear orders' energies, with a classical Monte Carlo", "program": "The DFT code and UppASD 6.0.2", "known_error": "Our tests had too few crystals with such spins to give its error."}, "notes": ["These values belong to the calculated collinear order, which may well not be the real one, and another order would have others.", "The couplings are from the energies of collinear orders, with the relaxed crystal held. 17 runs were made, in cells of up to 48 atoms. The k-meshes have 12 to 24 points.", "The Curie–Weiss temperature is much rougher than an ordering temperature, and can have the wrong sign where couplings compete.", "With the same couplings, quantum spins S would have mean-field and Curie–Weiss temperatures (S + 1)/S times as large as these classical ones.", "With a U the couplings and magnons may still be too strong. Classical spins order too low, which can hide that in the temperature.", "The remaining notes are on the crystal's structure and ground state.", "r²SCAN+U can choose the wrong magnetic order, or give one to a crystal that really has none."], "caution": "Some of these results are doubtful; see the notes after them.", "structure": {"cell": {"a": 5.633, "b": 6.638, "c": 11.071, "alpha": 104.5, "beta": 94.29, "gamma": 110.04}, "sites": [["Ca", "2i", 0.1661, 0.2538, 0.4453], ["Pu", "2i", 0.3366, 0.741, 0.8301], ["Se", "2i", 0.1915, 0.1916, 0.8734], ["Se", "2i", 0.2334, 0.7039, 0.354], ["O", "2i", 0.0576, 0.5098, 0.6439], ["O", "2i", 0.0697, 0.6552, 0.9018], ["O", "2i", 0.1557, 0.9725, 0.7445], ["O", "2i", 0.1881, 0.9121, 0.4597], ["O", "2i", 0.3907, 0.414, 0.8354], ["O", "2i", 0.3976, 0.1757, 0.2461], ["O", "2i", 0.3993, 0.1294, 0.9661], ["O", "2i", 0.4241, 0.6195, 0.4356]], "relaxed_in": "r²SCAN+U (U = 1 eV on Pu)", "starting_structure": "a guess, made by putting other elements into another crystal's structure, and relaxing or resizing it with learned potentials"}, "values": {"curie_temperature_K": null}, "ground_state": {"method": "r²SCAN+U", "program": "dft", "energy_above_hull_meV_per_atom": 50, "magnetic_order": "ferromagnetic", "kind_of_order_is_decided_in_this_method": false}, "notes_on_the_results": {"notes": ["Because of the f moments of Pu, none of the figures below is given as a value.", "They are fitted to E = −Σ J e·e over pairs of unit vectors, so a positive J favours parallel spins. There are 8 couplings, out to 7.3 Å, which take in those of longer bonds. The fit has no separate term for one bond within that reach, at 7.32 Å, so its coupling is either missing or taken in by others. The fit misses the energies by 0.00 meV per spin, where those energies span 0.26 meV per spin. The spins are Pu 2.0 μB, by the orders' net moments. Spin–orbit coupling is left out, and the functional describes the f moments of Pu badly, so what follows may be far from the truth.", "The chief couplings in meV, each with the first atom's number of such neighbours: Pu–Pu +0.07 (1 at 4.19 Å), +0.01 (2 at 5.63 Å), +0.13 (1 at 6.07 Å), 0.00 (1 at 6.21 Å), +0.03 (2 at 6.64 Å), +0.06 (1 at 6.70 Å), 0.00 (2 at 7.08 Å), 0.00 (1 at 7.34 Å).", "All of one atom's couplings add up to: Pu +0.34 meV.", "Cooled in UppASD, the model ends in another collinear order, under 0.01 meV per spin below this order. That gain is 2.5% of the cooled state's energy. In that state the Pu–Pu pairs at 7.34 Å that are parallel in this order have a mean cosine of −1.00.", "In a classical Monte Carlo (UppASD) the cooled state orders at 0.72 K, against 1.3 K in mean field. That state isn't the collinear order that was calculated. The Curie–Weiss temperature is +1.3 K for these classical spins.", "The remaining notes are on the crystal's structure and ground state.", "The ground state's moments on plutonium are the spins alone, without the orbital moments that spin–orbit coupling brings. The real moments on plutonium, and their order, may be quite different, or they may vanish.", "The magnetic order is undecided, since the lowest states are too close to rank with confidence."]}, "run_times": {"this_property": ["r²SCAN+U single point, 17 runs (spin-polarised): from 37 s (24 atoms, 24 k-points) to 3.9 min (48 atoms, 18 k-points) on 16 vCPUs, summing to 32 min.", "UppASD, classical Heisenberg Monte Carlo temperature scan with the model's ground state (2 spins and 11 couplings per cell, supercells of some thousands of spins): 23 s on 16 vCPUs (Intel Xeon).", "Together these used 8.5 vCPU-hours."]}}